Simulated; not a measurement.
{"formula": "Sr3Cr2O6", "space_group": "I4/mmm", "property": "altermagnetism and spin splitting", "method": {"name": "r²SCAN+U (U = 1 eV on Cr)", "program": "dft", "known_error": "Its classing of a given order agreed with a second analysis for all 137 antiferromagnets in our tests, so it is as sure as the calculated order and structure."}, "notes": ["These values belong to the calculated collinear order, which may well not be the real one, and another order would have others.", "The remaining notes are on the crystal's structure and ground state.", "r²SCAN+U can choose the wrong magnetic order, or give one to a crystal that really has none."], "caution": "The crystal's structure or ground state is in some doubt; see the notes after the results.", "structure": {"cell": {"a": 3.894, "c": 19.852}, "sites": [["Sr", "2a", 0, 0, 0], ["Sr", "4e", 0, 0, 0.1806], ["Cr", "4e", 0, 0, 0.3985], ["O", "4e", 0, 0, 0.3044], ["O", "8g", 0, 0.5, 0.0855]], "relaxed_in": "r²SCAN+U (U = 1 eV on Cr)", "starting_structure": "a calculated one from the Open Quantum Materials Database"}, "values": {"is_altermagnet": false, "largest_spin_moment_within_a_sphere_μB": 2.3}, "ground_state": {"method": "r²SCAN+U", "program": "dft", "energy_above_hull_meV_per_atom": 40, "magnetic_order": "antiferromagnetic", "kind_of_order_is_decided_in_this_method": false}, "notes_on_the_results": {"notes": ["In the calculated order, spins are parallel out to 5.60 Å, and opposed in all of the Cr–Cr pairs at 6.51 Å and in none at 6.82 Å. The real crystal's pattern can be another.", "It isn't an altermagnet, since a translation takes one spin's atoms to the other's, which makes the two spins' bands the same at every k-point. None of the orders that were searched is one.", "The remaining notes are on the crystal's structure and ground state.", "Another structure of this formula, one from our own calculations in space group R-3c, lies 37 meV per atom below the crystal.", "The magnetic order is undecided, since the lowest states are too close to rank with confidence.", "The crystal comes out as a metal with its U, which suits insulators: a U favours moments, and an order of charges or orbitals that would open a gap can be missed."]}}